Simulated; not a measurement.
{"material": "amorphous SiO₂/largely crystalline HfO₂ with an oxide layer of 75% Sr and 25% Eu", "family": "dipole layers between amorphous silica and largely crystalline hafnia", "design": {"dopant": "Eu", "codopant": "Sr", "share": 75}, "added_cations_1e14_per_cm2": {"Eu": 1.81, "Sr": 5.44}, "method": "Learned potentials made this structure. NEP89 quenched the two films, and PET-MAD relaxed them, and then, with every mass set to 25 u, melted the middle of the stack at 5000 K, held it at 3200 K for 4.5 ps, cooled it to 1400 K in 9 ps and then to 100 K, and relaxed it. r²SCAN in VASP at 420 eV (PAW, Γ point, dipole correction) then relaxed it for up to 12 steps, towards 0.12 eV/Å. Atoms tagged 0 stayed where the potentials put them, and those tagged 2 moved as one body. A threshold shift is the vacuum step of a blank, which is the same stack with a layer of HfO₂, less this stack's. The learned potential is poor for open 4f shells, so it melted Y in place of Eu, and only the DFT relaxation tells the two apart. There Eu is trivalent, with its 4f electrons held in the core, so their levels are left out of the gap. Our DFT code has no PAW file of Eu, Gd or Yb with 4f in the core, so VASP calculated these cells. The undoped ones are our DFT code's.", "check_against_measurements": "This method missed its check: for six elements, differences between mean shifts were 0.32 V off, where 0.25 was allowed and predicting no change gives 0.44. That supports a large change's direction, and not its size. The other quantities are unchecked. No measured shift was compared for Eu. Measured with Sr alone, in other stacks: the most negative of five caps of unknown dose (Kirsch et al., Applied Physics Letters, 2008), whose shifts were 0.25 to 0.6 V in size (Sivasubramani et al., VLSI Symposium 2007).", "limits": "There is no silicon channel, gate metal or fixed charge, and the layer was put at the interface by hand. The potentials have no explicit long-range electrostatics. PET-MAD's energies favour large dipoles more than r²SCAN's do, so it probably exaggerates differences between layers. The slab's free faces can set its gap. The melt's height is fixed by an assumed volume for each oxide, which the added thickness mostly repeats.", "note": "This is one small glass. Its step scatters from glass to glass by 0.6 to 1.2 V, depending on the layer, so only the mean of many is a prediction. A state's shares are of its weight inside VASP's PAW spheres, and another division would give other shares.", "zero_of_the_shifts": "The blank only adds HfO₂ to HfO₂, which should shift nothing, yet its vacuum step lies 0.26 ± 0.05 V from that of the stack with no layer, for an unknown cause. So the zero of these shifts is unsure by about that much, and those from the blank were mostly more negative than the measured ones.", "threshold_shift_of_all_cells_V": {"mean": -1.008, "standard_error": 0.083, "cells": 128, "mean_from_the_stack_with_no_layer": -0.743}, "r2SCAN": {"vacuum_step_hafnia_less_silica_eV": 0.178, "slab_gap_eV": 3.791, "highest_filled_state_shares": {"O": 0.94, "Si": 0.0, "Hf": 0.06, "Eu": 0.0, "Sr": 0.0}, "lowest_empty_state_shares": {"O": 0.48, "Si": 0.37, "Hf": 0.02, "Eu": 0.09, "Sr": 0.04}, "threshold_shift_V": -1.786, "largest_force_left_eV_per_angstrom": 0.16, "dopants": {"Eu": {"effective_coordination_number": 4.57, "oxygen_bond_angstrom": 2.257, "share_of_its_oxygens_on_Si": 0.3, "share_of_its_oxygens_on_Hf": 0.8}, "Sr": {"effective_coordination_number": 5.35, "oxygen_bond_angstrom": 2.542, "share_of_its_oxygens_on_Si": 0.52, "share_of_its_oxygens_on_Hf": 0.59}}, "Si_O_Si_bridges": 43, "oxygens_on_one_Si": 10, "O_O_bonds": 0}, "structure_from_the_learned_potentials": {"cell_angstrom": [10.5, 10.5, 29.0], "elements": "O O O Si O Si O Si O O O Si Si O Si O Si O O Si O O O Si Si O O O Si Si O Si O Si O Si O Si O Si O O Si O Si O O O O Si O O O O O O O O O O Si O Si O Si O O O O O Si O Hf Hf O Hf O O O O O O Hf O Hf Hf O Hf O Hf O O O O O Hf Hf Hf O O Hf O Hf O O O O Hf Hf O O O Hf O O O Hf O O Hf O O O Hf O O O O O O Hf O Hf O O O Hf O O Hf O O Hf O O O O Eu Sr Sr Sr O Sr O Sr Eu Sr O O O O", "tags": "11101001101000111110100100000011100101010110010010110101001111001000111022211212212212111122111211121212112121212212112221222121211121221212122111111111111111111", "positions_angstrom": [[2.591, 5.8, 9.936], [2.409, 5.095, 14.801], [4.678, 0.366, 9.854], [3.048, 6.274, 8.454], [5.624, 5.737, 9.825], [3.704, 4.766, 5.988], [3.866, 1.414, 7.499], [3.48, 10.39, 10.828], [2.888, 8.196, 16.052], [5.513, 8.206, 5.374], [9.048, 5.827, 11.792], [8.765, 9.824, 6.306], [5.03, 0.634, 8.316], [2.208, 0.648, 5.55], [9.436, 6.586, 13.216], [3.802, 8.862, 11.312], [5.614, 7.144, 9.007], [6.052, 9.368, 12.634], [8.403, 1.566, 9.874], [8.962, 6.721, 6.498], [2.292, 3.201, 10.082], [8.94, 5.704, 7.777], [10.147, 10.12, 5.462], [2.639, 4.528, 10.94], [7.987, 1.631, 8.293], [7.657, 6.452, 5.527], [0.04, 3.918, 8.934], [5.44, 9.821, 7.424], [5.764, 9.775, 5.817], [8.961, 4.293, 8.574], [4.136, 4.402, 11.556], [5.292, 8.361, 11.651], [0.758, 1.496, 8.633], [3.611, 1.467, 5.898], [2.461, 5.691, 5.385], [5.362, 5.426, 11.407], [8.666, 0.412, 7.496], [1.204, 1.837, 15.247], [1.766, 6.825, 7.632], [0.841, 10.41, 9.023], [6.324, 6.992, 7.571], [8.057, 4.428, 9.88], [1.328, 4.581, 13.773], [6.371, 1.542, 8.366], [6.106, 6.777, 5.966], [8.933, 0.467, 12.256], [8.414, 3.063, 7.644], [5.112, 5.533, 5.562], [2.137, 10.283, 9.993], [1.471, 6.856, 6.023], [6.147, 8.218, 10.157], [10.22, 9.75, 9.906], [4.819, 0.511, 5.222], [9.926, 8.089, 12.874], [8.879, 8.308, 6.902], [6.639, 4.735, 12.075], [3.632, 4.993, 7.609], [3.628, 3.132, 5.576], [0.026, 5.592, 13.973], [0.174, 2.096, 11.067], [9.083, 1.758, 11.35], [5.14, 6.836, 12.178], [1.202, 9.896, 5.968], [1.726, 8.403, 5.489], [8.124, 4.532, 11.486], [1.096, 9.805, 7.573], [4.09, 7.516, 8.652], [7.354, 10.024, 5.49], [8.583, 3.12, 12.098], [1.01, 2.973, 14.079], [0.812, 2.699, 9.677], [10.402, 6.494, 5.756], [4.156, 9.395, 23.344], [9.413, 9.39, 23.356], [5.303, 0.642, 23.778], [3.088, 10.01, 16.847], [3.981, 3.71, 19.169], [0.377, 2.39, 21.96], [3.866, 1.301, 17.741], [5.628, 5.894, 21.959], [5.299, 4.145, 23.773], [4.403, 0.664, 20.356], [4.152, 5.891, 23.344], [8.159, 2.39, 21.773], [6.078, 1.126, 16.783], [1.494, 0.642, 22.242], [6.974, 4.146, 20.182], [7.908, 8.249, 18.106], [1.558, 4.039, 20.056], [8.655, 5.759, 19.794], [0.38, 9.392, 21.961], [8.154, 5.894, 21.773], [1.496, 0.602, 20.061], [9.466, 3.99, 19.673], [4.951, 10.114, 15.74], [1.489, 7.641, 22.238], [5.65, 4.677, 18.679], [3.172, 1.878, 19.645], [6.746, 8.028, 19.983], [2.863, 0.647, 23.717], [9.599, 0.246, 16.957], [0.056, 7.636, 23.771], [2.596, 5.757, 19.578], [5.298, 7.642, 23.775], [1.836, 5.3, 17.801], [6.637, 9.951, 18.006], [8.117, 0.642, 23.735], [5.548, 9.679, 19.661], [4.153, 2.391, 23.346], [4.1, 9.066, 18.328], [2.902, 5.888, 21.755], [1.246, 2.563, 16.709], [1.49, 4.14, 22.239], [2.908, 9.403, 21.756], [5.297, 5.093, 16.756], [5.634, 9.395, 21.965], [7.996, 2.36, 19.552], [9.578, 7.377, 19.151], [2.859, 4.143, 23.712], [9.411, 2.388, 23.356], [0.374, 5.889, 21.956], [1.155, 9.876, 17.641], [8.114, 7.643, 23.729], [6.744, 4.143, 22.255], [0.056, 4.139, 23.774], [5.429, 2.198, 15.193], [2.906, 2.39, 21.755], [7.365, 5.988, 18.357], [2.86, 7.644, 23.707], [9.282, 9.909, 18.88], [0.565, 9.336, 19.491], [6.719, 7.668, 16.537], [9.408, 5.888, 23.355], [6.623, 2.749, 18.028], [8.113, 4.141, 23.729], [8.163, 9.4, 21.774], [0.3, 3.783, 18.11], [0.06, 0.639, 23.776], [1.61, 7.564, 20.025], [6.748, 0.643, 22.259], [6.97, 0.749, 20.176], [5.633, 2.392, 21.965], [6.743, 7.643, 22.256], [9.757, 4.95, 17.033], [3.248, 0.728, 12.168], [2.638, 1.028, 15.088], [4.428, 6.304, 18.997], [4.663, 7.284, 16.967], [7.584, 8.96, 14.687], [8.434, 8.936, 10.974], [7.608, 5.139, 15.922], [8.159, 6.634, 14.169], [3.544, 3.565, 16.276], [7.865, 0.72, 16.037], [0.796, 6.819, 16.19], [4.579, 0.712, 13.931], [0.724, 10.235, 12.559], [9.199, 8.783, 16.55], [1.619, 4.692, 12.168], [9.469, 1.993, 18.149], [0.086, 0.684, 15.169]]}, "structure_after_r2SCAN": {"cell_angstrom": [10.5, 10.5, 29.0], "elements": "O O O Si O Si O Si O O O Si Si O Si O Si O O Si O O O Si Si O O O Si Si O Si O Si O Si O Si O Si O O Si O Si O O O O Si O O O O O O O O O O Si O Si O Si O O O O O Si O Hf Hf O Hf O O O O O O Hf O Hf Hf O Hf O Hf O O O O O Hf Hf Hf O O Hf O Hf O O O O Hf Hf O O O Hf O O O Hf O O Hf O O O Hf O O O O O O Hf O Hf O O O Hf O O Hf O O Hf O O O O Eu Sr Sr Sr O Sr O Sr Eu Sr O O O O", "tags": "11101001101000111110100100000011100101010110010010110101001111001000111022211212212212111122111211121212112121212212112221222121211121221212122111111111111111111", "positions_angstrom": [[2.598, 5.846, 9.936], [2.566, 5.383, 14.722], [4.617, 0.355, 9.829], [3.048, 6.274, 8.454], [5.641, 5.759, 9.844], [3.704, 4.766, 5.988], [3.866, 1.414, 7.499], [3.448, 10.329, 10.818], [3.107, 8.435, 15.815], [5.513, 8.206, 5.374], [9.165, 5.747, 11.826], [8.765, 9.824, 6.306], [5.03, 0.634, 8.316], [2.208, 0.648, 5.55], [9.57, 6.632, 13.174], [3.88, 8.84, 11.324], [5.62, 7.156, 9.008], [6.187, 9.453, 12.533], [8.409, 1.6, 9.867], [8.962, 6.721, 6.498], [2.3, 3.277, 10.163], [8.94, 5.704, 7.777], [10.147, 10.12, 5.462], [2.651, 4.624, 10.986], [7.987, 1.631, 8.293], [7.657, 6.452, 5.527], [0.04, 3.918, 8.934], [5.44, 9.821, 7.424], [5.764, 9.775, 5.817], [8.961, 4.293, 8.574], [4.146, 4.499, 11.612], [5.395, 8.404, 11.629], [0.926, 1.513, 8.67], [3.611, 1.467, 5.898], [2.461, 5.691, 5.385], [5.422, 5.463, 11.44], [8.666, 0.412, 7.496], [1.481, 2.0, 15.202], [1.766, 6.825, 7.632], [0.848, 10.415, 9.025], [6.324, 6.992, 7.571], [8.088, 4.448, 9.898], [1.446, 4.778, 13.796], [6.371, 1.542, 8.366], [6.106, 6.777, 5.966], [8.985, 0.415, 12.245], [8.414, 3.063, 7.644], [5.112, 5.533, 5.562], [2.089, 10.105, 10.028], [1.471, 6.856, 6.023], [6.198, 8.243, 10.115], [10.11, 9.845, 9.794], [4.819, 0.511, 5.222], [10.206, 8.049, 12.744], [8.879, 8.308, 6.902], [6.69, 4.726, 12.078], [3.632, 4.993, 7.609], [3.628, 3.132, 5.576], [0.048, 5.645, 14.094], [0.19, 2.097, 11.061], [9.109, 1.715, 11.339], [5.293, 6.89, 12.2], [1.202, 9.896, 5.968], [1.726, 8.403, 5.489], [8.181, 4.504, 11.509], [1.096, 9.805, 7.573], [4.09, 7.516, 8.652], [7.354, 10.024, 5.49], [8.584, 3.064, 12.099], [1.259, 3.16, 14.072], [0.854, 2.731, 9.7], [10.402, 6.494, 5.756], [4.472, 9.525, 23.104], [9.729, 9.52, 23.116], [5.619, 0.772, 23.538], [3.335, 10.178, 16.712], [4.292, 3.896, 19.014], [0.692, 2.52, 21.719], [4.195, 1.463, 17.558], [5.944, 6.024, 21.719], [5.615, 4.275, 23.533], [4.667, 0.829, 20.183], [4.468, 6.022, 23.103], [8.475, 2.52, 21.533], [6.318, 1.307, 16.64], [1.81, 0.772, 22.001], [7.307, 4.268, 19.952], [8.149, 8.446, 18.029], [1.884, 4.136, 19.824], [9.066, 5.838, 19.498], [0.695, 9.522, 21.72], [8.47, 6.024, 21.532], [1.8, 0.75, 19.834], [9.808, 4.006, 19.691], [5.226, 10.238, 15.578], [1.804, 7.771, 21.997], [5.97, 4.833, 18.501], [3.466, 2.045, 19.458], [6.973, 8.236, 19.774], [3.178, 0.777, 23.476], [9.843, 0.401, 16.823], [0.372, 7.767, 23.531], [2.955, 5.896, 19.375], [5.614, 7.773, 23.534], [2.151, 5.446, 17.635], [6.86, 10.097, 17.817], [8.433, 0.773, 23.494], [5.774, 9.85, 19.48], [4.469, 2.522, 23.106], [4.331, 9.215, 18.148], [3.218, 6.019, 21.514], [1.539, 2.727, 16.659], [1.806, 4.27, 21.998], [3.223, 9.533, 21.516], [5.636, 5.223, 16.574], [5.95, 9.525, 21.724], [8.293, 2.49, 19.38], [9.841, 7.638, 19.081], [3.175, 4.274, 23.472], [9.726, 2.518, 23.115], [0.69, 6.019, 21.715], [1.405, 9.956, 17.481], [8.429, 7.773, 23.489], [7.06, 4.273, 22.015], [0.372, 4.269, 23.533], [5.67, 2.352, 15.059], [3.222, 2.52, 21.515], [7.612, 6.199, 18.271], [3.176, 7.774, 23.466], [9.538, 10.124, 18.716], [0.794, 9.452, 19.345], [7.037, 7.806, 16.427], [9.724, 6.018, 23.114], [6.92, 2.904, 17.837], [8.428, 4.272, 23.489], [8.478, 9.53, 21.533], [0.621, 3.887, 18.137], [0.376, 0.769, 23.536], [1.922, 7.692, 19.784], [7.064, 0.774, 22.018], [7.24, 0.887, 19.953], [5.949, 2.522, 21.725], [7.059, 7.773, 22.016], [9.982, 5.291, 17.435], [3.209, 0.705, 12.129], [2.903, 1.199, 15.018], [4.744, 6.466, 18.785], [4.927, 7.449, 16.727], [7.739, 9.188, 14.628], [8.542, 8.832, 11.002], [7.968, 5.412, 15.888], [8.229, 6.857, 13.996], [3.819, 3.775, 16.095], [8.127, 0.891, 15.914], [1.041, 7.127, 16.247], [4.831, 0.85, 13.754], [0.823, 10.286, 12.712], [9.457, 8.95, 16.401], [1.62, 4.898, 12.176], [9.763, 2.189, 17.954], [0.356, 0.855, 15.054]]}, "run_times": ["melt and quench of 2 cells with the learned potential PET-MAD, 64 runs (161 atoms): 1,931 to 5,747 s each on 4 vCPUs (AMD EPYC, Intel Xeon).", "r²SCAN relaxation in VASP, 128 runs (161 atoms): 1,063 to 5,224 s each on 16 vCPUs (AMD EPYC, Intel Xeon).", "HSE06 single point in VASP, 4 runs (161 atoms): 1,303 to 2,457 s each on 16 vCPUs (AMD EPYC, Intel Xeon)."]}